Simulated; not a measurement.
{"formula": "La3Sc2Ga4", "space_group": "C2/m", "property": "Bader charges", "method": {"name": "r²SCAN, with Bader's analysis of the density", "program": "our DFT code", "known_error": "In our tests on over 100 crystals, our DFT code's and VASP's mean charges of an element differed by 0.01 e in the median, and by about 0.3 e at most, in perchlorates, where our DFT code's match a calculation with all the electrons."}, "notes": ["Sites are numbered by element in the order of the structure's list, and are given only where an element's atoms differ by 0.05 e or more.", "A Bader charge is not an oxidation state: in a salt it's usually smaller, and in an alloy it also counts how the atoms share the space.", "Our own script averages the atoms' charges, and gives any maximum of the density on a bond between two like atoms of a non-metal or metalloid to those atoms.", "Electrons between the atoms, as in an electride, count as an atom's unless the density has a maximum there."], "structure": {"cell": {"a": 12.052, "b": 4.493, "c": 9.113, "beta": 108.04}, "sites": [["La", "2a", 0, 0, 0], ["La", "4i", 0.3864, 0, 0.303], ["Sc", "4i", 0.3103, 0, 0.6475], ["Ga", "4i", 0.0821, 0, 0.4152], ["Ga", "4i", 0.2715, 0, 0.9356]], "relaxed_in": "r²SCAN", "starting_structure": "a calculated one from the Alexandria database"}, "values": {"mean_charges_e": {"La": 1.27, "Sc": 1.31, "Ga": -1.61}, "charges_of_unlike_sites_e": {"La1": 1.43, "La2": 1.19, "Ga1": -1.91, "Ga2": -1.31}, "mean_basin_volumes_Å3": {"La": 26.4, "Sc": 14.3, "Ga": 31.7}}, "ground_state": {"method": "r²SCAN", "program": "our DFT code", "energy_above_hull_meV_per_atom": 77, "magnetic_order": "none"}, "run_times": {"this_property": ["Our DFT code, r²SCAN single point with Bader charges (9 atoms, 400 k-points): 11 s on 16 vCPUs (AMD EPYC)."]}}